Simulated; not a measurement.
{"formula": "Ti3PdN", "space_group": "Cmcm", "property": "electric field gradients and quadrupole couplings", "method": {"name": "r²SCAN", "program": "dft", "known_error": "In our tests on 74 crystals, 83 quadrupole couplings of various elements lay typically 10% from the measured ones, and within 25% four times in five, though small ones can be far off."}, "notes": ["The gradients are for atoms at rest. Vzz is the tensor's principal value of largest size. A coupling is the size of eQVzz/h, for the isotope's tabulated quadrupole moment Q (Stone, IAEA, INDC(NDS)-0833, 2021). A site's number counts its element's sites in the structure's order."], "caution": "Some of these results are doubtful; see the notes after them.", "values": {"sites": {"Ti1": {"Vzz_1e21_V_per_m2": 3.72, "asymmetry": 0.76, "isotope": "49Ti", "quadrupole_coupling_size_MHz": 22.2, "highest_NQR_line_MHz": 4.47}, "Ti2": {"Vzz_1e21_V_per_m2": 2.79, "asymmetry": 0.11, "isotope": "49Ti", "quadrupole_coupling_size_MHz": 16.7, "highest_NQR_line_MHz": 3.57}, "Pd": {"Vzz_1e21_V_per_m2": null}, "N": {"Vzz_1e21_V_per_m2": 0.31, "asymmetry": 0.85, "Vzz_axis": "along c", "isotope": "14N", "quadrupole_coupling_size_MHz": 0.152, "highest_NQR_line_MHz": 0.147}}}, "structure": {"cell": {"a": 3.041, "b": 10.876, "c": 8.265}, "sites": [["Ti", "4c", 0, 0.0454, 0.25], ["Ti", "8f", 0, 0.3767, 0.0514], ["Pd", "4c", 0, 0.7476, 0.25], ["N", "4a", 0, 0, 0]], "relaxed_in": "r²SCAN", "starting_structure": "a calculated one from the Alexandria database"}, "ground_state": {"method": "r²SCAN", "program": "dft", "energy_above_hull_meV_per_atom": 17, "magnetic_order": "none"}, "notes_on_the_results": {"notes": ["In 10²¹ V/m², Vzz comes out as +5.45 (asymmetry 0.67) at Pd. That isn't given as a value, since it's what is left of large parts that cancel, on which our codes have disagreed.", "By Löwdin's projections, N's p orbital along the axis of Vzz holds 1.42 electrons, and the two across it 1.43 each on average. These counts move charge from anions to cations, so they compare only between sites with like neighbours, and to about 0.03 electron. In our tests an imbalance of under 0.2 electron followed the gradient poorly.", "At Ti1 and Ti2, a coarser mesh of k-points may change the gradient by up to a quarter, or by 0.04 × 10²¹ V/m² where it is small.", "Where the asymmetry is near 1, Vzz's sign and axis say little.", "The remaining notes are on the crystal's structure and ground state.", "The crystal lies 17 meV per atom above another structure of this formula, one from Alexandria in space group Imma."]}, "run_times": {"this_property": ["r²SCAN single point with electric field gradients, 2 runs (10 atoms): 9 s (1,470 k-points) and 20 s (2,916 k-points) on 16 vCPUs (AMD EPYC).", "r²SCAN single point (10 atoms, 648 k-points): 26 s on 4 vCPUs (AMD EPYC).", "Together these used 9.5 vCPU-minutes."]}}